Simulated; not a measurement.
{"formula": "Sr2Bi2O5", "space_group": "P2_1/m", "property": "point defect", "of": {"defect": "interstitial H"}, "method": {"name": "HSE06 supercell at one k-point, with the atoms held where r²SCAN left them after a search in PBEsol, and corrected for its size", "program": "VASP 6.6.1, with our DFT code for the band gap and the permittivities, and pydefect 0.10.1 for the correction"}, "notes": ["Charges from +1 to −1 were calculated, in a supercell of 54 atoms whose images lie 9.7 Å apart. There, at one mean-value k-point, away from Γ, VASP relaxed eleven defect structures with PBEsol, and then, with r²SCAN, the best at each charge that the defect held. A relaxation stops, often at its first step in the second functional, once it is predicted to gain under 4 meV more in the first or 8 meV in the second, and that gain is counted. One that runs out of steps may have up to 50 meV left. The size correction (after Kumagai and Oba) uses a static permittivity of 8.6 to 10.5 by axis.", "Only its likeliest places were calculated, so a lower one may have been missed. Only the nearest neighbours are listed, so longer bonds may be left out.", "In such a compound of Bi, HSE06's gap may be too wide as well as too narrow, and the levels' depths err with it."], "caution": "Some of these results are doubtful; see the notes after them.", "values": {"host_band_gap_eV": 3.21, "stable_charges": null, "transition_levels": [{"charges": "+1/-1", "above_valence_band_eV": null, "below_conduction_band_eV": null}]}, "structure": {"cell": {"a": 7.433, "b": 6.186, "c": 7.666, "beta": 104.49}, "sites": [["Sr", "2e", 0.1058, 0.25, 0.1495], ["Sr", "2e", 0.1325, 0.25, 0.6579], ["Bi", "2e", 0.617, 0.25, 0.0364], ["Bi", "2e", 0.6333, 0.25, 0.5256], ["O", "2e", 0.5162, 0.25, 0.7518], ["O", "4f", 0.1719, 0.5106, 0.4091], ["O", "4f", 0.1865, 0.5106, 0.9276]], "relaxed_in": "r²SCAN", "starting_structure": "a calculated one from the Materials Project"}, "ground_state": {"method": "r²SCAN", "program": "our DFT code", "energy_above_hull_meV_per_atom": 0, "magnetic_order": "none"}, "notes_on_the_results": {"notes": ["VASP then ran HSE06 on three of the defect's structures and on the perfect cell, with the atoms held. Those are the states that were stable in r²SCAN or might become so, and the hybrid hasn't tested any other charge. The valence-band top is the perfect cell's highest level, moved by r²SCAN's step from its k-point to the true top, and the gap of 3.2 eV is HSE06's by our DFT code. These values leave out spin–orbit coupling, which narrows the ground state's gap by 0.06 eV.", "As the Fermi level rises through the gap, the defect's charge seems to go from +1 to −1. (+1/−1) isn't settled: at a charge of 0, the study in r²SCAN, with self-interaction taken out, traps its electron, and the hybrid binds it less than that study does, and by under 0.6 eV if at all, on a structure from that study. Whatever that state's energy, the charges +1 and −1 cross 2.76 eV above the valence-band top and 0.45 eV below the conduction-band bottom, so the donor level is at least that deep. The charge of −1 may not be stable at all, since the state at a charge of 0 may lie lower.", "Counting from the valence-band top, the study from r²SCAN's energies, in the same gap, has (+1/0) at 2.39 eV; (0/−1) unsettled at 2.84 eV. That study's energy at a charge of 0 isn't plain r²SCAN's, whose self-interaction tends to spread a carrier. The trapped electron's energy is taken from its orbital, as calculated in the same structure without that carrier. Not all of that study's levels are settled.", "At a charge of +1, it has 1 O at 0.99 Å. At a charge of −1, it has 2 Bi at 2.16 Å, 2 O at 2.58 to 2.61 Å and 4 Sr at 2.85 to 3.09 Å.", "With self-interaction taken out, the study in r²SCAN traps an electron 0.83 eV from the conduction-band bottom, at a charge of 0. Methods can differ by half an eV or more on such a carrier, even on one structure.", "These further numbers aren't settled. A state at a charge of 0 isn't counted, since a carrier is bound less than in r²SCAN with its self-interaction taken out. If it is counted, then by HSE06's own states, at +1, 0 and −1, the metastable (+1/0) lies 0.37 eV below the conduction-band bottom.", "The remaining notes are on the crystal's structure and ground state.", "Without spin–orbit coupling, a wide gap in r²SCAN of an oxide of Bi is typically within about 10% of the measured edge of absorption."], "on_the_method": {"known_error": "This sort of defect wasn't checked systematically, but donors' levels deeper than 0.1 eV were 0.3 eV from measured ones on average, and anion vacancies' 0.5 eV."}}, "run_times": {"this_property": ["Our DFT code, r²SCAN single point (18 atoms, 24 k-points): 19 s on 4 vCPUs (Intel Xeon Platinum 8259CL).", "Our DFT code, HSE06 single point with band energies (18 atoms, 24 k-points, bands at 3 k-points): 1.8 min on 16 vCPUs (AMD EPYC).", "Our DFT code, r²SCAN single point with band energies (18 atoms, 75 k-points, bands at 4 k-points): 19 s on 4 vCPUs (AMD EPYC).", "Our DFT code, r²SCAN DFPT Γ-point phonons, permittivity and Born charges with their ground state (18 atoms, 48 k-points, further k-points of its own for the field's response): 92 s on 16 vCPUs (AMD EPYC).", "pydefect, finite-size charge corrections, 16 runs: 2 to 4 s each on 4 vCPUs, summing to 41 s.", "Its runs, timed or not, include those on the perfect crystal, and the semilocal search for the defect's structures."]}}